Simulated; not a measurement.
{"formula": "SrHfN2", "space_group": "R-3m", "property": "point defect", "of": {"defect": "Hf on Sr's site"}, "method": {"name": "r²SCAN supercell at one k-point, searched from several starting structures in PBEsol, relaxed in VASP, given its energies by single points in our DFT code, corrected for its size, and set against HSE06's band edges", "program": "VASP 6.6.1 for the supercells' structures, with our DFT code for their energies, our DFT code for the band edges and the permittivity, and pydefect 0.10.1 for the correction", "known_error": "This sort of defect wasn't checked systematically, but donors' levels deeper than 0.1 eV were 0.4 eV from measured ones on average, and anion vacancies' 0.6 eV; formation energies were 0.5 eV off for Schottky and Frenkel pairs, nearly all in halides, and a like calculation of neutral oxygen vacancies was 0.8 eV off. All those tests but the oxygen vacancies' had VASP's energies for the supercells, and not our DFT code's. The cells weren't relaxed again in our DFT code, which would usually change the energies only slightly."}, "notes": ["Charges from +2 to 0 were calculated, in a supercell of 64 atoms whose images lie 9.7 Å apart. There, at one mean-value k-point, away from Γ, VASP relaxed ten defect structures with PBEsol, and then, with r²SCAN, the best at each charge that the defect held. A relaxation stops, often at its first step in the second functional, once it is predicted to gain under 4 meV more in the first or 8 meV in the second, and that gain is counted. One that runs out of steps may have up to 50 meV left. The size correction (after Kumagai and Oba) uses a static permittivity of 39 to 143 by axis.", "Each charge's spin was chosen at a k-point that splits degenerate levels, and in PBEsol unless another came close there, so a higher one may be the true one. Only the nearest neighbours are listed, so longer bonds may be left out.", "The remaining notes are on the crystal's structure and ground state.", "A real form can lie above another if it is made at high pressure or temperature. DFT can also misrank two forms, as r²SCAN puts rutile above anatase, and hcp Co above bcc."], "caution": "Some of these results are doubtful; see the notes after them.", "structure": {"cell": {"a": 3.341, "c": 17.712}, "sites": [["Sr", "3a", 0, 0, 0], ["Hf", "3b", 0, 0, 0.5], ["N", "6c", 0, 0, 0.2328]], "relaxed_in": "r²SCAN", "starting_structure": "a calculated one from the Materials Project"}, "values": {"host_band_gap_eV": 1.19, "stable_charges": [2, 1, 0], "further_charges_may_be_stable": true, "transition_levels": [{"charges": "+2/+1", "above_valence_band_eV": 1.19, "below_conduction_band_eV": 0.0, "kind": "shallow donor"}, {"charges": "+1/0", "above_valence_band_eV": 1.19, "below_conduction_band_eV": 0.0, "kind": "shallow donor"}], "formation_energy_with_fermi_level_at_valence_band_top_eV": {"+2": -2.27, "+1": -1.09, "0": 0.1}, "formation_energy_with_fermi_level_in_mid_gap_eV": -1.08, "growth_for_these_energies": {"favours_the_defect": "most", "chemical_potentials_from_elements_at_0_K_eV": {"Hf": -1.49, "Sr": 0.0}, "in_equilibrium_with": ["solid SrHf₂N₃ from our own calculations"]}, "opposite_growth": {"chemical_potentials_from_elements_at_0_K_eV": {"Hf": -3.69, "Sr": -0.65}, "in_equilibrium_with": ["N₂ gas at 1000 K and 1 bar", "solid Sr₄HfN₄ from our own calculations"], "adds_to_formation_energy_eV": 1.55}}, "ground_state": {"method": "r²SCAN", "program": "our DFT code", "energy_above_hull_meV_per_atom": 17, "magnetic_order": "none"}, "notes_on_the_results": {"notes": ["Aligned by the mean electrostatic potential, HSE06's valence-band top lies 0.45 eV below r²SCAN's, and its conduction-band bottom 0.09 eV above r²SCAN's, whose gap is 0.65 eV with the supercell's settings. These values leave out spin–orbit coupling, which narrows the ground state's gap by 0.04 eV. Unless it is said below, a deep level stays put while those edges move, so its depth changes by that edge's shift.", "The formation energies and levels are from single points in our DFT code with r²SCAN, at the same k-point, on the structures that VASP relaxed: the perfect cell's and the defect's at a charge of +2. The elements' energies are our DFT code's too, as the chemical potentials are. The structures, the spins, the orbitals that decide which states count and the band masses are VASP's. So are r²SCAN's own gap and band edges above.", "The level (+2/+1) is shallow: no deeper state of its electron was found by a search that began in PBEsol, and a hydrogen-like model with a calculated band mass of 0.29 free-electron masses binds it by under 0.01 eV. The level (+1/0) is shallow: no deeper state of its electron was found by a search that began in PBEsol, and a hydrogen-like model with a calculated band mass of 0.29 free-electron masses binds it by under 0.01 eV.", "At a charge of +2, it has 6 N at 2.07 to 2.77 Å, where Sr had 6 N at 2.63 Å.", "Where Hf has a partly filled d or f shell, its levels are less sure, since r²SCAN misplaces such a shell. No run was made at a negative charge, since the search stops where PBEsol shows no level of the defect's own for more electrons, so such a state isn't ruled out.", "N₂ is taken as no richer than at 1000 K and 1 bar, and all else is at 0 K. With the Fermi level less than 1.14 eV above the valence-band top its energy is below zero, so it would form until it had pushed the Fermi level back.", "The remaining notes are on the crystal's structure and ground state.", "The crystal lies 17 meV per atom above another structure of this formula, one from the Materials Project in space group P4/nmm.", "At its size, the gap in r²SCAN is typically 20 to 40% too narrow, by our tests, and can be under half the real one."]}, "run_times": {"this_property": ["Our DFT code, r²SCAN single point, 3 runs: from 7 s (4 atoms, 196 k-points) to 56 s (64 atoms, 1 k-point, charged cell) on 4 vCPUs (Intel Xeon), summing to 96 s.", "Our DFT code, HSE06 single point (4 atoms, 256 k-points): 21 s on 16 vCPUs (AMD EPYC).", "Our DFT code, r²SCAN single point with band energies (4 atoms, 432 k-points, bands at 4 k-points): 10 s on 4 vCPUs (Intel Xeon).", "Our DFT code, r²SCAN DFPT Γ-point phonons, permittivity and Born charges with their ground state (4 atoms, 400 k-points, 1,350-point k-mesh for the density and further k-points of its own for the field's response): 3.5 min on 4 vCPUs (AMD EPYC).", "pydefect, finite-size charge corrections, 7 runs: 2 to 3 s each on 4 vCPUs (Intel Xeon), summing to 15 s.", "Its runs, timed or not, include those on the perfect crystal, and any on an element, but not those behind its hull of competing phases."]}}